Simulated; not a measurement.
{"formula": "La3FeAu", "space_group": "C2/m", "property": "altermagnetism and spin splitting", "method": {"name": "r²SCAN", "program": "dft", "known_error": "Its classing of a given order agreed with a second analysis for all 137 antiferromagnets in our tests, so it is as sure as the calculated order and structure."}, "notes": ["These values belong to the calculated collinear order, which may well not be the real one, and another order would have others.", "The values leave out spin–orbit coupling.", "The remaining notes are on the crystal's structure and ground state.", "r²SCAN puts the magnetic metals Cr, Fe and Co too low in energy beside many of their compounds, so one that has been made can seem unstable, most of all where that element is among its competing phases.", "r²SCAN can give a metal moments that are too large, or that the real one lacks, and can choose the wrong order."], "caution": "The crystal's structure or ground state is in some doubt; see the notes after the results.", "values": {"is_altermagnet": false, "largest_spin_moment_within_a_sphere_μB": 2.51}, "structure": {"cell": {"a": 16.764, "b": 3.974, "c": 8.677, "beta": 93.06}, "sites": [["La", "4i", 0.0547, 0, 0.3123], ["La", "4i", 0.2329, 0, 0.6956], ["La", "4i", 0.4033, 0, 0.0518], ["Fe", "4i", 0.2189, 0, 0.0477], ["Au", "4i", 0.4057, 0, 0.4237]], "relaxed_in": "r²SCAN", "starting_structure": "a calculated one from the Alexandria database"}, "ground_state": {"method": "r²SCAN", "program": "dft", "energy_above_hull_meV_per_atom": 116, "magnetic_order": "antiferromagnetic", "kind_of_order_is_decided_in_this_method": false}, "notes_on_the_results": {"notes": ["In the calculated order, spins are parallel out to 6.12 Å, and opposed in all of the Fe–Fe pairs at 7.34 Å and in none at 7.95 Å. The real crystal's pattern can be another.", "It isn't an altermagnet, since a translation takes one spin's atoms to the other's, which makes the two spins' bands the same at every k-point. None of the orders that were searched is one.", "The remaining notes are on the crystal's structure and ground state.", "The magnetic order is undecided, since the lowest states are too close to rank with confidence."]}}